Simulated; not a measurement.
{"property": "capture of carriers at a defect's level", "host": "α-quartz SiO₂", "formula": "SiO2", "space_group": "P3_221", "defect": "Hf on a site of Si next to Hf on a site of Si", "symbol": "Hf_Si–Hf_Si", "level": "(+1/0)", "series": ["Capture at the levels of Hf_Si–Hf_Si in α-quartz SiO₂", "Capture at the (+1/0) level of Hf_Si in α-quartz SiO₂, alone and with a neighbouring defect"], "method": "Every value is calculated by DFT, and not measured, in our plane-wave PAW DFT code. Each is under its method's name: the screened hybrid HSE06; DD-r²SCAN, which is r²SCAN with a share of 1/ε∞ = 0.417 of unscreened exact exchange; the middle-range hybrid HISS; or plain r²SCAN, whose gap is too narrow. The cell has 144 sites, on r²SCAN's lattice, with one mean-value k-point and smooth cutoffs centred on 510 eV (HSE06 and HISS) and 540 eV (DD-r²SCAN and r²SCAN). Each charge's start came from a search of many sites, shapes and spins in r²SCAN and HSE06, on an earlier build. HSE06 relaxed those starts. To find two states that a downhill path joins, one charge's structure is then given the other charge and relaxed. Each method relaxed both states at those spins, and followed each along the line through the minima, with closed shells kept unpolarised. Lower electronic states were searched for at both minima's structures, and not at the other points. The points take a looser SCF tolerance than the default, which moved a test's energy by under 0.2 meV. Where the carrier leaves its orbital on the defect, the difference of the two curves is extended as a straight line. Levels have Kumagai and Oba's correction (Phys. Rev. B 89, 195205), and count from that method's own band edges. The ions beyond the cell are added, as a second vibration that a point charge displaces, to the relaxation energies, Huang–Rhys factors, light, barriers and cross-sections. Cross-sections follow Alkauskas, Yan and Van de Walle (Phys. Rev. B 90, 075202), on each method's anharmonic curves. All take HSE06's electron–phonon coupling with the bands within 26 meV of the edge, uncorrected for the cell's charge, and a point charge's Sommerfeld factor at HSE06's harmonic mean mass. That analysis is by our own code. There is no spin–orbit coupling, dispersion term, vibrational entropy or narrowing of the gap by vibrations.", "lab_check": {"result": "This kind missed most of the marks that were set before it was compared with measurements. Only its levels passed. The figures are HSE06's, mostly for Si, Ge and GaN, and no gate oxide or silicon nitride was checked.", "levels": "Passed in HSE06 and DD-r²SCAN, and missed in the other two. 55 of 57 were found, and missed by 0.13 eV on average (10% of the gap), and by up to 0.67. DD-r²SCAN's missed by 0.13, HISS's by 0.18 and r²SCAN's by 0.28. Differences within a host missed by 0.14 eV, which is 90% of their mean size, though those over 0.2 eV had the right sign in 93% of pairs. The only three in oxides (Ga₂O₃ and ZnO) were all about 0.4 eV too shallow (34 to 71% of their depth). HSE06's gaps of GaN and AlN are 8% too narrow, and the other hybrids' 5 to 16% too wide. Oxides' gaps may be further off.", "relaxation_energies": "Missed. 20 were too large by 0.17 eV on average (53% of the measured mean), as an offset and not a factor, and the other hybrids' were larger still. In GaN about 0.07 eV of that comes from how the measured ones are defined. Changes within a host were good to 28%, and those over 0.1 eV had the right sign in 96% of pairs. Ten phonon energies were 37% too low, largely as they leave out the ions beyond the cell.", "light": "Missed. All 16 energies were too low, by 0.45 eV on average (17%; DD-r²SCAN's missed by 12% and HISS's by 11%) and by up to 1.3 in ZnO, though changes over 0.2 eV within a host all had the right sign. Ten widths in GaN were within 11% on average, but their order was unreliable.", "cross_sections": "Missed badly. 30 of 44 got a value. The 16 that release under three times their relaxation energy were off by a median factor of 10, and by up to 10⁵. The other 14 were off by a median factor of about 6,000, and by up to 10¹⁰ or more, nearly all too low, as were all 7 at attractive centres.", "barriers": "Missed. The cross-sections' own had a value for only 11, which missed by 0.02 eV on average, or as much as their size. Of the 16 classical barriers on the curves, 8 were under 0.1 eV, and the rest were 0.12 to 2.3 eV. So a high barrier or a small cross-section here doesn't show that the real capture is slow."}, "known_error": "A random sample, of 69 levels of 25 defects, was repeated in HSE06 in a cell about twice as large, at one k-point. In gaps over 2 eV the levels moved by 0.3% of the gap on average, the relaxation energies by 1.5% of their mean and the barriers by 5% of theirs. In narrower gaps those were 1.3%, 7% and 27%, the last mostly in a few cases. Cross-sections typically moved under twofold, but at worst by over 10⁵ (in Ge). By the later, fuller set of those repeats, about one in nine distances between the minima, and one in seven Huang–Rhys factors, moved by 10% or more. Searching 26 crossings in all coordinates changed their barriers by about 20% of their mean, and lowered 5 by over 0.1 eV. In a small cell, VASP's HSE06 repeated 172 sums of the two relaxation energies to 0.3% of their mean in the wider gaps, and to 0.5% in the narrower. In one more it ended in another electronic state, and was 55% higher. A barrier that rests on an extended curve is rough. Searching 61 defects again, with three times the random moves, found a lower state at 7 of their 183 stable charges (4%).", "definitions": "Q is the mass-weighted distance along the straight line from the higher charge's minimum (x = 0) to the lower's (x = 1). A charge's relaxation energy is its energy at the other's structure above its own minimum. Its phonon energy is from the cell's curvature along Q about that minimum, and its Huang–Rhys factor counts the phonons in its relaxation. A barrier on the curves is the least classical energy at which the two states meet, with the carrier at its band's edge. Tunnelling or a crossing off the line can make a real activation energy far lower, and a repulsive centre's field adds to it. Marcus's is (released − λ)²/4λ, for the mean relaxation energy λ, where the two are within twofold. A capture is inverted if it releases more than the final charge's relaxation energy. Light's energies are vertical ones, between the level and that band's edge. They're given where they lie in the gap and both charges keep the carrier on the defect, and don't show that it glows. A width is at half height, for a Gaussian. It takes one vibration along the line for all those in the cell, and so is narrower than they would give wherever soft and stiff ones both take part. A cross-section is for direct capture by many phonons alone, into one final structure, and is the coefficient over √(3kT/m), with the density-of-states mass. It leaves out capture through excited or hydrogen-like states, other vibrations, Auger capture and light, so a real one can be far larger. The carrier is taken to be in its band, though many oxides trap holes by themselves. A host's atom between the sites, with an empty site beside it, has sometimes just swung aside by about 1 Å, with its bonds whole. A small v is a vacancy.", "notes_with_values_in_HSE06_unless_they_name_another_method": ["Some of these results are doubtful; see the notes after them."], "band_gap_eV": {"HSE06": 7.82, "DD-r²SCAN": 10.58, "HISS": 8.97, "r²SCAN": 6.61}, "level_above_valence_band_eV": {"HSE06": 0.6, "DD-r²SCAN": 2.38, "HISS": 1.28, "r²SCAN": -0.17}, "distance_between_the_minima_u½Å": {"HSE06": 10.42, "DD-r²SCAN": 10.96, "HISS": 10.74, "r²SCAN": 9.99}, "longest_move_of_an_atom_Å": {"HSE06": 0.62, "DD-r²SCAN": 0.65, "HISS": 0.64, "r²SCAN": 0.58}, "part_of_each_relaxation_energy_from_ions_beyond_the_cell_eV": 0.33, "states": [{"charge": 1, "net_spin_μB": 1, "structure_in_HSE06": "One Hf lies 0.39 Å from a 4-fold site of Si, with 4 O at 1.90 to 2.09 Å. One Hf lies between the sites, with 6 O at 1.90 to 2.84 Å. A 4-fold site of Si is empty, 2.72 Å from the Hf and 1.12 Å from the Hf. Those two atoms are 3.80 Å apart.", "relaxation_is_a_rough_one_from_an_extended_curve_in": "HSE06, HISS and r²SCAN", "relaxation_energy_eV": {"HSE06": 1.61, "DD-r²SCAN": 2.17, "HISS": 2.05, "r²SCAN": 1.23}, "phonon_energy_meV": {"HSE06": 17, "DD-r²SCAN": 17, "HISS": 17, "r²SCAN": 15}, "Huang_Rhys_factor": {"HSE06": 79.0, "DD-r²SCAN": 110.0, "HISS": 100.0, "r²SCAN": 63.0}}, {"charge": 0, "net_spin_μB": 0, "structure_in_HSE06": "One Hf lies on a 4-fold site of Si, with 4 O at 1.91 to 1.93 Å. One Hf lies 0.46 Å from a 4-fold site of Si, with 4 O at 1.90 to 1.93 Å. Those two atoms are 3.47 Å apart.", "relaxation_energy_eV": {"HSE06": 2.15, "DD-r²SCAN": 2.43, "HISS": 2.35, "r²SCAN": 1.85}, "phonon_energy_meV": {"HSE06": 16, "DD-r²SCAN": 17, "HISS": 17, "r²SCAN": 15}, "Huang_Rhys_factor": {"HSE06": 120.0, "DD-r²SCAN": 120.0, "HISS": 120.0, "r²SCAN": 110.0}}], "electron_capture": {"reaction": "Hf_Si–Hf_Si(+1) + e⁻ → Hf_Si–Hf_Si(0)", "centre": "attractive", "energy_released_eV": {"HSE06": 7.22, "DD-r²SCAN": 8.2, "HISS": 7.7, "r²SCAN": 6.78}, "barrier_on_the_curves_eV": {"HSE06": "over 2.5", "DD-r²SCAN": "over 2.5", "HISS": "over 2.5", "r²SCAN": "over 2.5"}, "Marcus's_barrier_eV": {"HSE06": "over 2.5", "DD-r²SCAN": "over 2.5", "HISS": "over 2.5", "r²SCAN": "over 2.5"}, "emitted_light_eV": {"HSE06": 5.08, "DD-r²SCAN": 5.77, "HISS": 5.34, "r²SCAN": 4.93}, "its_width_at_0_K_eV": {"HSE06": 0.56, "DD-r²SCAN": 0.56, "HISS": 0.56, "r²SCAN": 0.56}, "absorbed_light_that_frees_the_carrier_eV": {"DD-r²SCAN": 10.37}, "doubts_on_the_cross_section": "In HSE06 the capture releases over three times its relaxation energy, where one vibration gives far too little, and other routes usually take over. An attractive centre often captures much faster through its hydrogen-like states.", "direct_multiphonon_cross_section_at_300_K_cm²": {"HSE06": "under 1e-24", "DD-r²SCAN": "under 1e-24", "HISS": "under 1e-24", "r²SCAN": "under 1e-24"}, "in_HSE06": {"coupling_eV_per_u½Å": 0.014, "coupling_taken_at": "Hf_Si–Hf_Si(+1)", "Sommerfeld_factor_at_300_K": 25.0}}, "hole_capture": {"reaction": "Hf_Si–Hf_Si(0) + h⁺ → Hf_Si–Hf_Si(+1)", "centre": "neutral", "energy_released_eV": {"HSE06": 0.6, "DD-r²SCAN": 2.38, "HISS": 1.28, "r²SCAN": -0.17}, "barrier_rests_on_an_extended_curve_in": "HSE06, DD-r²SCAN and r²SCAN", "barrier_on_the_curves_eV": {"DD-r²SCAN": 0.01}, "Marcus's_barrier_eV": {"HSE06": 0.22, "DD-r²SCAN": 0.0, "HISS": 0.1, "r²SCAN": 0.47}, "emitted_light_eV": {"DD-r²SCAN": 0.21}, "absorbed_light_that_frees_the_carrier_eV": {"HSE06": 2.75, "DD-r²SCAN": 4.81, "HISS": 3.63, "r²SCAN": 1.68}, "doubts_on_the_cross_section": "The coupling along the line is very weak, as it is where symmetry forbids it, so other vibrations, or a band just past the edge, may carry the capture.", "direct_multiphonon_cross_section_at_300_K_cm²": {"HSE06": 7.1e-20, "DD-r²SCAN": 1.1e-15, "HISS": 1.5e-17, "r²SCAN": 3.4e-24}, "its_range_among_the_hybrids_in_decades": 4.2, "in_HSE06": {"coupling_eV_per_u½Å": 0.0017, "coupling_taken_at": "Hf_Si–Hf_Si(+1)", "Sommerfeld_factor_at_300_K": 1.0, "coefficient_at_300_K_cm³_per_s": 4.1e-13, "cross_section_cm²": {"150 K": 6.7e-23, "450 K": 8.8e-19}, "its_activation_energy_near_300_K_eV": 0.19}}, "agreement_between_methods": {"the_level_lies": {"in the gap's lower half": "HSE06, DD-r²SCAN and HISS", "outside the gap": "r²SCAN"}, "the_lower_barrier_on_the_curves_is": {"the hole's": "HSE06, DD-r²SCAN, HISS and r²SCAN"}, "the_electron's_capture_is": {"inverted": "HSE06, DD-r²SCAN, HISS and r²SCAN"}, "the_hole's_capture_is": {"not inverted": "HSE06, HISS and r²SCAN", "inverted": "DD-r²SCAN"}, "range_of_λ_among_the_hybrids_as_percent_of_its_mean": 20}, "atoms_in_HSE06": {"orbital_that_takes_the_carrier": "By Löwdin's projections at x = 0.5 and one k-point, which can make like atoms differ, it has 66% on O1 (mostly p), 10% on O7 (mostly p) and 6% on O4 (mostly p), and 1% on the half of the atoms that is furthest from the defect.", "bonds_and_near_distances_that_change_most_Å_from_+1_to_0": ["O9–Hf2 2.835 → 3.671", "O8–Hf2 2.328 → 3.071", "O1–Hf2 2.149 → 1.900", "O1–Hf1 2.087 → 1.906", "Si2–O8 1.700 → 1.638", "Si1–O8 1.684 → 1.634"], "columns": "atom | place at x = 0, in Å from the defect's middle | move to x = 1, in Å | moments at x = 0 and 1, in μB | Bader charges likewise", "nearest_atoms": ["Hf1 | -1.67 0.45 -1.30 | -0.19 0.01 -0.18 | 0.03 0.00 | 2.74 2.71", "Hf2 | 1.22 -0.50 0.96 | -0.36 0.34 -0.38 | 0.00 0.00 | 2.75 2.70", "O1 | 0.21 0.76 -0.45 | -0.29 -0.07 -0.37 | 0.82 0.00 | -0.77 -1.28", "O2 | -0.41 -1.55 0.81 | 0.15 -0.14 0.15 | 0.00 0.00 | -1.50 -1.52", "O3 | -3.01 -0.09 -0.06 | 0.00 -0.07 0.00 | 0.01 0.00 | -1.48 -1.51", "O4 | 2.40 -0.47 -0.53 | 0.14 0.07 0.23 | 0.05 0.00 | -1.46 -1.51", "O5 | -1.80 -0.85 -2.69 | -0.10 -0.04 -0.16 | 0.01 0.00 | -1.48 -1.51", "O6 | -2.37 2.00 -2.18 | -0.04 0.16 -0.02 | 0.00 0.00 | -1.48 -1.51", "O7 | 0.76 1.10 1.94 | -0.05 0.06 0.04 | 0.07 0.00 | -1.45 -1.50", "O8 | 2.88 -0.66 2.58 | 0.13 -0.07 0.12 | 0.00 0.00 | -1.65 -1.68", "O9 | 2.83 -2.80 1.31 | 0.18 -0.20 0.14 | 0.00 0.00 | -1.67 -1.68", "Si1 | 3.94 -1.87 2.05 | 0.05 -0.03 0.05 | 0.00 0.00 | 3.33 3.35", "Si2 | 2.94 0.36 3.94 | 0.06 -0.06 0.03 | 0.00 0.00 | 3.34 3.35"]}, "curves_in_HSE06": {"columns": "x | Q in u½Å | the cell's energy in eV above its own minimum, of Hf_Si–Hf_Si(+1) | of Hf_Si–Hf_Si(0). Brackets mark a point that the curve leaves out, as one charge's electrons are changing their state there or before it, and a dash one that wasn't obtained.", "points": ["-0.65 | -6.81 | 2.641 | 6.801", "-0.51 | -5.29 | 1.435 | 5.080", "-0.36 | -3.71 | 0.632 | 3.739", "-0.22 | -2.34 | 0.224 | 2.855", "0.00 | 0.00 | 0.000 | 1.816", "0.17 | 1.74 | 0.085 | 1.295", "0.33 | 3.47 | 0.281 | 0.898", "0.50 | 5.21 | 0.512 | 0.570", "0.67 | 6.95 | 0.719 | 0.291", "0.83 | 8.69 | (0.837) | 0.084", "1.00 | 10.42 | (0.868) | 0.000", "1.22 | 12.75 | (1.069) | 0.195", "1.38 | 14.43 | – | 0.622", "1.56 | 16.27 | – | 1.410", "1.75 | 18.20 | – | 2.598"]}, "host_crystal": {"primitive_cell_Å": ["4.9192 0.0000 0.0000", "-2.4596 4.2602 0.0000", "0.0000 0.0000 5.4160"], "supercell_matrix": [[-2, 1, 0], [-2, -3, 0], [2, 1, 2]], "nearest_image_Å": 13, "means_over_directions_in_r²SCAN": {"optical_permittivity": 2.4, "static_permittivity": 4.5, "mean_longitudinal_optical_phonon_meV": 124}, "masses_of_one_band_and_valley_in_HSE06": {"electron": {"density_of_states": 0.49, "harmonic_mean": 0.49}, "hole": {"density_of_states": 4.2, "harmonic_mean": 3.0}}}, "notes_on_the_results": {"notes_with_values_in_HSE06_unless_they_name_another_method": ["In Hf_Si–Hf_Si(+1), Hf has left its site.", "In the search for starts this pair at 0 lay above its separated parts at every Fermi level, so there it isn't bound, and would last only while they can't move.", "In HSE06, DD-r²SCAN and HISS an atom moves by over 0.6 Å, so one straight vibration describes the change only roughly.", "In r²SCAN the level lies outside the gap, so one of the two charges would give up its carrier to a band.", "A level that involves a strongly relaxed state can depend on the cell. "]}, "run_times": ["HSE06 relaxation and search for lower electronic states in our DFT code, 3 runs (144 atoms): 18 to 33 s each on one H100.", "HSE06 in our DFT code: both charges' relaxations, the points of both curves, and the searches for lower electronic states (144 atoms): 156 s on one H100.", "HSE06 relaxation of the perfect supercell, and band edges in the primitive cell, in our DFT code (144 atoms): 15 s on one H200.", "HSE06 electron–phonon couplings with the band edges in our DFT code (144 atoms): 91 s on one H100.", "DD-r²SCAN in our DFT code: both charges' relaxations, the points of both curves, and the searches for lower electronic states (144 atoms): 240 s on one H100.", "DD-r²SCAN relaxation of the perfect supercell, and band edges in the primitive cell, in our DFT code (144 atoms): 14 s on one H200.", "HISS in our DFT code: both charges' relaxations, the points of both curves, and the searches for lower electronic states (144 atoms): 254 s on one H100.", "HISS relaxation of the perfect supercell, and band edges in the primitive cell, in our DFT code (144 atoms): 24 s on one H200.", "r²SCAN in our DFT code: both charges' relaxations, the points of both curves, and the searches for lower electronic states (144 atoms): 695 s on 32 vCPUs (AMD EPYC 9755).", "r²SCAN relaxation of the perfect supercell, and band edges in the primitive cell, in our DFT code (144 atoms): 10 s on 32 vCPUs (AMD EPYC)."]}